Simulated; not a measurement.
{"formula": "Na2PdC2", "space_group": "P-3m1", "property": "large polarons", "method": {"name": "r²SCAN, by Fröhlich's model and Feynman's solution of it, from the band masses, the Born charges and the vibrations at Γ", "program": "dft", "known_error": "In our tests on six simple semiconductors and halides, the electrons' coupling lay within 20% of the value that follows from measurements in five (listed by Devreese, arXiv:cond-mat/0004497) and was half of it in CuCl (whose measured phonon we took from memory), and holes, edges of d or f bands and compounds of Pb, Bi or Po weren't tested."}, "notes": ["Masses are in electron masses, at the polar phonons' energy from each band edge, and α is the Fröhlich coupling. The model leaves out short-range forces, which can trap a carrier whatever its α.", "The remaining notes are on the crystal's structure and ground state.", "In an intermetallic compound, boride, carbide or silicide of a transition metal, the gap in r²SCAN can be too wide as well as too narrow."], "caution": "Some of these results are doubtful; see the notes after them.", "structure": {"cell": {"a": 4.44, "c": 5.245}, "sites": [["Na", "2d", "1/3", "2/3", 0.2812], ["Pd", "1a", 0, 0, 0], ["C", "2c", 0, 0, 0.3799]], "relaxed_in": "r²SCAN", "starting_structure": "a calculated one from the Materials Project"}, "values": {"electron_frohlich_coupling": 0.752, "electron_polaron_binding_meV": 18, "electron_polaron_mass_m_e": 0.28, "hole_frohlich_coupling": 1.76, "hole_polaron_binding_meV": 47, "hole_polaron_mass_m_e": 1.6, "mean_longitudinal_polar_phonon_meV": 23}, "ground_state": {"method": "r²SCAN", "program": "dft", "energy_above_hull_meV_per_atom": 23, "magnetic_order": "none"}, "notes_on_the_results": {"notes": ["ε∞ is 6.55 and ε₀ is 10.6, and 1/ε∞ − 1/ε₀, as a mean over directions, is 0.0588. The longitudinal polar modes that screen most lie between 13 and 44 meV. One mean stands for them only roughly.", "Electrons, at L: the conductivity mass is 0.24, and α uses ⟨√m⟩² = 0.27. Summed over the polar modes, α is 0.75, and with a mean phonon of 24 meV the length √(ħ/2mω) is 24.3 Å. The polaron is bound by 18.4 meV, and its mass is 0.28. With the band's anisotropy, the coupling is taken to add to the polaron's mass as α = 0.86 would in a round band. By direction and band, the masses run from about 0.15 to 0.76 or more, so one mass stands for them only roughly.", "Holes, at A: the conductivity mass is 0.81, and α uses ⟨√m⟩² = 1.5, over 2 bands. Summed over the polar modes, α is 1.76, and with a mean phonon of 26 meV the length √(ħ/2mω) is 10.0 Å. The polaron is bound by 47.0 meV, and its mass is 1.6. With the band's anisotropy, the coupling is taken to add to the polaron's mass as α = 3.13 would in a round band. The bands' mixing, which is left out, would make the polaron heavier. By direction and band, the masses run from about 0.29 to 14 or more, so one mass stands for them only roughly. Another valley at K, 0.09 eV further from the gap, is left out.", "With so narrow a calculated gap, ε∞ and a light band's mass can be far off, and the polarons' values with them."]}, "run_times": {"this_property": ["r²SCAN DFPT Γ-point phonons, permittivity and Born charges with their ground state (5 atoms, 288 k-points, 972-point k-mesh for the density and further k-points of its own for the field's response): 2.8 min on 4 vCPUs (Intel Xeon Platinum 8488C).", "r²SCAN single point with band energies, 5 runs (5 atoms, 5×5×5 k-mesh): from 3 s (bands at 20 k-points) to 6 s (bands at 15 k-points) on 4 vCPUs, summing to 23 s.", "Together these used 13 vCPU-minutes."]}}